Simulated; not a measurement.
{"series": "A film of wurtzite Al₀.₆₇Sc₀.₃₃N (0001), 8 cation planes thick, at the polar bulk's lattice, between two like electrodes, with 1/3 F added for each outermost cation at the top face", "what_changes": "both electrodes", "about": "These values are gathered from the members' own records, and the series may have further members that aren't given here. A pair of members is compared in the methods that have both. The methods disagree on it if two put it in opposite orders, each by more than any stated margin, and it's otherwise too close to tell if one is within that margin. Signs are counted likewise. A percentage is null where the mean size is within the margin. Agreement between methods doesn't show that they're right.", "quantities": [{"quantity": "the electron barrier at the top electrode, with the polarisation pointing towards it, with HSE06's band edges, in eV", "methods_and_checks": ["Each is a shorted, periodic stack at 0 K, relaxed in r²SCAN+rVV10 in VASP from one domain, with interfaces that the learned potential PET-MAD proposed. The other methods are single points on that structure. The electrodes are strained onto the film, by amounts and in cells that can differ between members. An alloy is one ordered arrangement. A stack with an electrode of pure Fe, Co or Ni has collinear spin, and any other has no spin, even if it's magnetic. A barrier is the distance from the Fermi level to the film's band edge, extrapolated to its outermost cations along the straight line of the electrostatic potential at its middle's atoms, whose slope is the field. In a polar (001) fluorite that line is fitted with a tail from each face, which falls to 31% a plane, so its field is the one that the middle would have without the faces' distortions. The values with HSE06's edges are r²SCAN+rVV10's, moved by HSE06's shift of the edge in the film's bulk, so for one bulk their changes are r²SCAN+rVV10's own. These ideal interfaces miss our marks against measured ones, which are rough, oxidised and full of defects. Our 52 barriers with HSE06's edges are a mean of 0.6 eV (28%) off, counting three that we couldn't calculate as wholly wrong, and their changes between electrodes 0.47 eV (94%), with 71% of signs right. In GaN the Fermi level always came out too near the valence band, by up to 1.2 eV. In our own tests, HSE06 in the whole stack differed from its edges alone by a mean of 0.15 eV, and by up to 0.7 (25%). An electrode twice as thick moved two stacks' barriers by up to 0.07 eV (3%), and Quantum ESPRESSO matched VASP's PBEsol barriers to a mean of 0.01 eV (under 1%). Faces of nearly the same energy can have very different barriers, and the search can miss a lower one. Between HfO₂, Hf₀.₅Zr₀.₅O₂ and ZrO₂ on one electrode, beyond the usual shift between those films, 30% of the barriers differed by over 0.25 eV (14% of their mean), and the worst by 2.5 eV, which can reverse the change on switching. So such a difference may come from the face that was found, and not from the film or electrode."], "members": [{"member": "Al(111)", "note": "Its cell has 28 Å², with an electrode strained by up to 1%. It has doubts on a distorted electrode and the k-mesh.", "HSE06's edges on r²SCAN+rVV10's line-up": 1.04}, {"member": "Mo(110)", "note": "Its cell has 83 Å², with an electrode strained by up to 4%. ", "HSE06's edges on r²SCAN+rVV10's line-up": 1.71}, {"member": "Pt(111)", "note": "Its cell has 28 Å², with an electrode strained by up to 2%. The film is reconstructed at the face that the polarisation points towards, which can move a barrier by several tenths of an eV. ", "HSE06's edges on r²SCAN+rVV10's line-up": 1.27}, {"member": "Ti-ended TiN(111)", "note": "Its cell has 28 Å², with an electrode strained by up to 6%. The film is reconstructed at the face that the polarisation points away from, which can move a barrier by several tenths of an eV. It has doubts on carriers that may spill into the film in r²SCAN+rVV10. ", "HSE06's edges on r²SCAN+rVV10's line-up": 1.62}]}, {"quantity": "the electron barrier at the top electrode, with the polarisation pointing towards it, in eV", "methods_and_checks": ["Each is a shorted, periodic stack at 0 K, relaxed in r²SCAN+rVV10 in VASP from one domain, with interfaces that the learned potential PET-MAD proposed. The other methods are single points on that structure. The electrodes are strained onto the film, by amounts and in cells that can differ between members. An alloy is one ordered arrangement. A stack with an electrode of pure Fe, Co or Ni has collinear spin, and any other has no spin, even if it's magnetic. A barrier is the distance from the Fermi level to the film's band edge, extrapolated to its outermost cations along the straight line of the electrostatic potential at its middle's atoms, whose slope is the field. In a polar (001) fluorite that line is fitted with a tail from each face, which falls to 31% a plane, so its field is the one that the middle would have without the faces' distortions. These ideal interfaces miss our marks against measured ones, which are rough, oxidised and full of defects. Our 52 barriers with HSE06's edges are a mean of 0.6 eV (28%) off, counting three that we couldn't calculate as wholly wrong, and their changes between electrodes 0.47 eV (94%), with 71% of signs right. In GaN the Fermi level always came out too near the valence band, by up to 1.2 eV. In our own tests, HSE06 in the whole stack differed from its edges alone by a mean of 0.15 eV, and by up to 0.7 (25%). An electrode twice as thick moved two stacks' barriers by up to 0.07 eV (3%), and Quantum ESPRESSO matched VASP's PBEsol barriers to a mean of 0.01 eV (under 1%). Faces of nearly the same energy can have very different barriers, and the search can miss a lower one. Between HfO₂, Hf₀.₅Zr₀.₅O₂ and ZrO₂ on one electrode, beyond the usual shift between those films, 30% of the barriers differed by over 0.25 eV (14% of their mean), and the worst by 2.5 eV, which can reverse the change on switching. So such a difference may come from the face that was found, and not from the film or electrode."], "members": [{"member": "Al(111)", "note": "Its cell has 28 Å², with an electrode strained by up to 1%. It has doubts on a distorted electrode and the k-mesh.", "r²SCAN+rVV10": 0.7, "PBEsol": 0.46, "RPBE": 0.59, "TASK": 1.02}, {"member": "Mo(110)", "note": "Its cell has 83 Å², with an electrode strained by up to 4%. ", "r²SCAN+rVV10": 1.37, "PBEsol": 1.11, "LDA": 1.05, "RPBE": 1.22, "TASK": 1.74}, {"member": "Pt(111)", "note": "Its cell has 28 Å², with an electrode strained by up to 2%. The film is reconstructed at the face that the polarisation points towards, which can move a barrier by several tenths of an eV. ", "PBEsol": 0.71, "LDA": 0.66, "RPBE": 0.8, "TASK": 1.3}, {"member": "Ti-ended TiN(111)", "note": "Its cell has 28 Å², with an electrode strained by up to 6%. The film is reconstructed at the face that the polarisation points away from, which can move a barrier by several tenths of an eV. It has doubts on carriers that may spill into the film in r²SCAN+rVV10. ", "r²SCAN+rVV10": 1.28, "PBEsol": 1.01, "LDA": 0.96, "RPBE": 1.13, "TASK": 1.6}]}, {"quantity": "the electron barrier at the top electrode, with the polarisation pointing away from it, with HSE06's band edges, in eV", "methods_and_checks": ["Each is a shorted, periodic stack at 0 K, relaxed in r²SCAN+rVV10 in VASP from one domain, with interfaces that the learned potential PET-MAD proposed. The other methods are single points on that structure. The electrodes are strained onto the film, by amounts and in cells that can differ between members. An alloy is one ordered arrangement. A stack with an electrode of pure Fe, Co or Ni has collinear spin, and any other has no spin, even if it's magnetic. A barrier is the distance from the Fermi level to the film's band edge, extrapolated to its outermost cations along the straight line of the electrostatic potential at its middle's atoms, whose slope is the field. In a polar (001) fluorite that line is fitted with a tail from each face, which falls to 31% a plane, so its field is the one that the middle would have without the faces' distortions. The values with HSE06's edges are r²SCAN+rVV10's, moved by HSE06's shift of the edge in the film's bulk, so for one bulk their changes are r²SCAN+rVV10's own. These ideal interfaces miss our marks against measured ones, which are rough, oxidised and full of defects. Our 52 barriers with HSE06's edges are a mean of 0.6 eV (28%) off, counting three that we couldn't calculate as wholly wrong, and their changes between electrodes 0.47 eV (94%), with 71% of signs right. In GaN the Fermi level always came out too near the valence band, by up to 1.2 eV. In our own tests, HSE06 in the whole stack differed from its edges alone by a mean of 0.15 eV, and by up to 0.7 (25%). An electrode twice as thick moved two stacks' barriers by up to 0.07 eV (3%), and Quantum ESPRESSO matched VASP's PBEsol barriers to a mean of 0.01 eV (under 1%). Faces of nearly the same energy can have very different barriers, and the search can miss a lower one. Between HfO₂, Hf₀.₅Zr₀.₅O₂ and ZrO₂ on one electrode, beyond the usual shift between those films, 30% of the barriers differed by over 0.25 eV (14% of their mean), and the worst by 2.5 eV, which can reverse the change on switching. So such a difference may come from the face that was found, and not from the film or electrode."], "members": [{"member": "Al(111)", "note": "Its cell has 28 Å², with an electrode strained by up to 1%. It has doubts on a distorted electrode and the k-mesh.", "HSE06's edges on r²SCAN+rVV10's line-up": 2.04}, {"member": "Mo(110)", "note": "Its cell has 83 Å², with an electrode strained by up to 4%. ", "HSE06's edges on r²SCAN+rVV10's line-up": 1.43}, {"member": "Pt(111)", "note": "Its cell has 28 Å², with an electrode strained by up to 2%. The film is reconstructed at the face that the polarisation points towards, which can move a barrier by several tenths of an eV. ", "HSE06's edges on r²SCAN+rVV10's line-up": 2.4}, {"member": "Ti-ended TiN(111)", "note": "Its cell has 28 Å², with an electrode strained by up to 6%. The film is reconstructed at the face that the polarisation points away from, which can move a barrier by several tenths of an eV. It has doubts on carriers that may spill into the film in r²SCAN+rVV10. ", "HSE06's edges on r²SCAN+rVV10's line-up": 0.64}]}, {"quantity": "the electron barrier at the top electrode, with the polarisation pointing away from it, in eV", "methods_and_checks": ["Each is a shorted, periodic stack at 0 K, relaxed in r²SCAN+rVV10 in VASP from one domain, with interfaces that the learned potential PET-MAD proposed. The other methods are single points on that structure. The electrodes are strained onto the film, by amounts and in cells that can differ between members. An alloy is one ordered arrangement. A stack with an electrode of pure Fe, Co or Ni has collinear spin, and any other has no spin, even if it's magnetic. A barrier is the distance from the Fermi level to the film's band edge, extrapolated to its outermost cations along the straight line of the electrostatic potential at its middle's atoms, whose slope is the field. In a polar (001) fluorite that line is fitted with a tail from each face, which falls to 31% a plane, so its field is the one that the middle would have without the faces' distortions. These ideal interfaces miss our marks against measured ones, which are rough, oxidised and full of defects. Our 52 barriers with HSE06's edges are a mean of 0.6 eV (28%) off, counting three that we couldn't calculate as wholly wrong, and their changes between electrodes 0.47 eV (94%), with 71% of signs right. In GaN the Fermi level always came out too near the valence band, by up to 1.2 eV. In our own tests, HSE06 in the whole stack differed from its edges alone by a mean of 0.15 eV, and by up to 0.7 (25%). An electrode twice as thick moved two stacks' barriers by up to 0.07 eV (3%), and Quantum ESPRESSO matched VASP's PBEsol barriers to a mean of 0.01 eV (under 1%). Faces of nearly the same energy can have very different barriers, and the search can miss a lower one. Between HfO₂, Hf₀.₅Zr₀.₅O₂ and ZrO₂ on one electrode, beyond the usual shift between those films, 30% of the barriers differed by over 0.25 eV (14% of their mean), and the worst by 2.5 eV, which can reverse the change on switching. So such a difference may come from the face that was found, and not from the film or electrode."], "members": [{"member": "Al(111)", "note": "Its cell has 28 Å², with an electrode strained by up to 1%. It has doubts on a distorted electrode and the k-mesh.", "r²SCAN+rVV10": 1.7, "PBEsol": 1.37, "LDA": 1.3, "RPBE": 1.53, "TASK": 2.15}, {"member": "Mo(110)", "note": "Its cell has 83 Å², with an electrode strained by up to 4%. ", "r²SCAN+rVV10": 1.09, "PBEsol": 0.85, "LDA": 0.82, "RPBE": 0.95, "TASK": 1.43}, {"member": "Pt(111)", "note": "Its cell has 28 Å², with an electrode strained by up to 2%. The film is reconstructed at the face that the polarisation points towards, which can move a barrier by several tenths of an eV. ", "r²SCAN+rVV10": 2.07, "PBEsol": 1.75, "LDA": 1.71, "RPBE": 1.85, "TASK": 2.58}, {"member": "Ti-ended TiN(111)", "note": "Its cell has 28 Å², with an electrode strained by up to 6%. The film is reconstructed at the face that the polarisation points away from, which can move a barrier by several tenths of an eV. It has doubts on carriers that may spill into the film in r²SCAN+rVV10. ", "PBEsol": 0.09, "LDA": 0.07, "RPBE": 0.2, "TASK": 0.6}]}, {"quantity": "the upward polarisation in the film's middle, as a share of the bulk's at the same strain, after relaxing from the upward state", "methods_and_checks": ["Each is a shorted, periodic stack at 0 K, relaxed in r²SCAN+rVV10 in VASP from one domain, with interfaces that the learned potential PET-MAD proposed. The other methods are single points on that structure. The electrodes are strained onto the film, by amounts and in cells that can differ between members. An alloy is one ordered arrangement. A stack with an electrode of pure Fe, Co or Ni has collinear spin, and any other has no spin, even if it's magnetic. The barriers' changes on switching also miss our mark. Eight are a mean of 0.7 eV (130%) from measured ones, which is worse than guessing no change. SrRuO₃'s screening length on BaTiO₃ is 2.1 and 3.4 times two measured ones. An electrode twice as thick moved two stacks' changes by 0.05 eV (14 and 10%). Faces of nearly the same energy can have very different barriers, and the search can miss a lower one. Between HfO₂, Hf₀.₅Zr₀.₅O₂ and ZrO₂ on one electrode, beyond the usual shift between those films, 30% of the barriers differed by over 0.25 eV (14% of their mean), and the worst by 2.5 eV, which can reverse the change on switching. So such a difference may come from the face that was found, and not from the film or electrode."], "members": [{"member": "Al(111)", "note": "Its cell has 28 Å², with an electrode strained by up to 1%. It has doubts on a distorted electrode and the k-mesh."}, {"member": "Mo(110)", "note": "Its cell has 83 Å², with an electrode strained by up to 4%. ", "r²SCAN+rVV10": 1.02}, {"member": "Pt(111)", "note": "Its cell has 28 Å², with an electrode strained by up to 2%. The film is reconstructed at the face that the polarisation points towards, which can move a barrier by several tenths of an eV. ", "r²SCAN+rVV10": 0.95}, {"member": "Ti-ended TiN(111)", "note": "Its cell has 28 Å², with an electrode strained by up to 6%. The film is reconstructed at the face that the polarisation points away from, which can move a barrier by several tenths of an eV. It has doubts on carriers that may spill into the film in r²SCAN+rVV10. ", "r²SCAN+rVV10": 1.03}]}, {"quantity": "the downward polarisation in the film's middle, as a share of the bulk's at the same strain, after relaxing from the downward state", "methods_and_checks": ["Each is a shorted, periodic stack at 0 K, relaxed in r²SCAN+rVV10 in VASP from one domain, with interfaces that the learned potential PET-MAD proposed. The other methods are single points on that structure. The electrodes are strained onto the film, by amounts and in cells that can differ between members. An alloy is one ordered arrangement. A stack with an electrode of pure Fe, Co or Ni has collinear spin, and any other has no spin, even if it's magnetic. The barriers' changes on switching also miss our mark. Eight are a mean of 0.7 eV (130%) from measured ones, which is worse than guessing no change. SrRuO₃'s screening length on BaTiO₃ is 2.1 and 3.4 times two measured ones. An electrode twice as thick moved two stacks' changes by 0.05 eV (14 and 10%). Faces of nearly the same energy can have very different barriers, and the search can miss a lower one. Between HfO₂, Hf₀.₅Zr₀.₅O₂ and ZrO₂ on one electrode, beyond the usual shift between those films, 30% of the barriers differed by over 0.25 eV (14% of their mean), and the worst by 2.5 eV, which can reverse the change on switching. So such a difference may come from the face that was found, and not from the film or electrode."], "members": [{"member": "Al(111)", "note": "Its cell has 28 Å², with an electrode strained by up to 1%. It has doubts on a distorted electrode and the k-mesh.", "r²SCAN+rVV10": 0.96}, {"member": "Mo(110)", "note": "Its cell has 83 Å², with an electrode strained by up to 4%. ", "r²SCAN+rVV10": 1.01}, {"member": "Pt(111)", "note": "Its cell has 28 Å², with an electrode strained by up to 2%. The film is reconstructed at the face that the polarisation points towards, which can move a barrier by several tenths of an eV. ", "r²SCAN+rVV10": 1.01}, {"member": "Ti-ended TiN(111)", "note": "Its cell has 28 Å², with an electrode strained by up to 6%. The film is reconstructed at the face that the polarisation points away from, which can move a barrier by several tenths of an eV. It has doubts on carriers that may spill into the film in r²SCAN+rVV10. ", "r²SCAN+rVV10": 1.06}]}, {"quantity": "the top electrode's electron barrier with the polarisation pointing away from it, less that with it pointing towards it, in eV", "methods_and_checks": ["Each is a shorted, periodic stack at 0 K, relaxed in r²SCAN+rVV10 in VASP from one domain, with interfaces that the learned potential PET-MAD proposed. The other methods are single points on that structure. The electrodes are strained onto the film, by amounts and in cells that can differ between members. An alloy is one ordered arrangement. A stack with an electrode of pure Fe, Co or Ni has collinear spin, and any other has no spin, even if it's magnetic. A barrier is the distance from the Fermi level to the film's band edge, extrapolated to its outermost cations along the straight line of the electrostatic potential at its middle's atoms, whose slope is the field. In a polar (001) fluorite that line is fitted with a tail from each face, which falls to 31% a plane, so its field is the one that the middle would have without the faces' distortions. A cubic electrode on a perovskite starts from one registry in both polarities, and otherwise each polarity has its own lowest interfaces. A change in their bonding can outweigh the imperfect screening, and reverse the sign. The barriers' changes on switching also miss our mark. Eight are a mean of 0.7 eV (130%) from measured ones, which is worse than guessing no change. SrRuO₃'s screening length on BaTiO₃ is 2.1 and 3.4 times two measured ones. An electrode twice as thick moved two stacks' changes by 0.05 eV (14 and 10%). Faces of nearly the same energy can have very different barriers, and the search can miss a lower one. Between HfO₂, Hf₀.₅Zr₀.₅O₂ and ZrO₂ on one electrode, beyond the usual shift between those films, 30% of the barriers differed by over 0.25 eV (14% of their mean), and the worst by 2.5 eV, which can reverse the change on switching. So such a difference may come from the face that was found, and not from the film or electrode."], "members": [{"member": "Al(111)", "note": "Its cell has 28 Å², with an electrode strained by up to 1%. It has doubts on a distorted electrode and the k-mesh.", "r²SCAN+rVV10": 1.01, "PBEsol": 0.91, "LDA": 0.9, "RPBE": 0.94, "TASK": 1.13}, {"member": "Mo(110)", "note": "Its cell has 83 Å², with an electrode strained by up to 4%. ", "PBEsol": -0.26, "LDA": -0.23, "TASK": -0.31}, {"member": "Pt(111)", "note": "Its cell has 28 Å², with an electrode strained by up to 2%. The film is reconstructed at the face that the polarisation points towards, which can move a barrier by several tenths of an eV. ", "r²SCAN+rVV10": 1.13, "PBEsol": 1.03, "LDA": 1.05, "RPBE": 1.06, "TASK": 1.28}, {"member": "Ti-ended TiN(111)", "note": "Its cell has 28 Å², with an electrode strained by up to 6%. The film is reconstructed at the face that the polarisation points away from, which can move a barrier by several tenths of an eV. It has doubts on carriers that may spill into the film in r²SCAN+rVV10. "}]}, {"quantity": "the top electrode's effective screening length, in Å", "methods_and_checks": ["Each is a shorted, periodic stack at 0 K, relaxed in r²SCAN+rVV10 in VASP from one domain, with interfaces that the learned potential PET-MAD proposed. The other methods are single points on that structure. The electrodes are strained onto the film, by amounts and in cells that can differ between members. An alloy is one ordered arrangement. A stack with an electrode of pure Fe, Co or Ni has collinear spin, and any other has no spin, even if it's magnetic. A barrier is the distance from the Fermi level to the film's band edge, extrapolated to its outermost cations along the straight line of the electrostatic potential at its middle's atoms, whose slope is the field. In a polar (001) fluorite that line is fitted with a tail from each face, which falls to 31% a plane, so its field is the one that the middle would have without the faces' distortions. The effective screening length is ε₀ times the barrier's change on switching, over the displacement field's. A cubic electrode on a perovskite starts from one registry in both polarities, and otherwise each polarity has its own lowest interfaces. A change in their bonding can outweigh the imperfect screening, and reverse the sign. The barriers' changes on switching also miss our mark. Eight are a mean of 0.7 eV (130%) from measured ones, which is worse than guessing no change. SrRuO₃'s screening length on BaTiO₃ is 2.1 and 3.4 times two measured ones. An electrode twice as thick moved two stacks' changes by 0.05 eV (14 and 10%). Faces of nearly the same energy can have very different barriers, and the search can miss a lower one. Between HfO₂, Hf₀.₅Zr₀.₅O₂ and ZrO₂ on one electrode, beyond the usual shift between those films, 30% of the barriers differed by over 0.25 eV (14% of their mean), and the worst by 2.5 eV, which can reverse the change on switching. So such a difference may come from the face that was found, and not from the film or electrode."], "members": [{"member": "Al(111)", "note": "Its cell has 28 Å², with an electrode strained by up to 1%. It has doubts on a distorted electrode and the k-mesh.", "r²SCAN+rVV10": 0.044}, {"member": "Mo(110)", "note": "Its cell has 83 Å², with an electrode strained by up to 4%. ", "r²SCAN+rVV10": -0.012}, {"member": "Pt(111)", "note": "Its cell has 28 Å², with an electrode strained by up to 2%. The film is reconstructed at the face that the polarisation points towards, which can move a barrier by several tenths of an eV. ", "r²SCAN+rVV10": 0.049}, {"member": "Ti-ended TiN(111)", "note": "Its cell has 28 Å², with an electrode strained by up to 6%. The film is reconstructed at the face that the polarisation points away from, which can move a barrier by several tenths of an eV. It has doubts on carriers that may spill into the film in r²SCAN+rVV10. "}]}, {"quantity": "the built-in voltage, as the top's electron barrier less the bottom's at no displacement field, in V", "methods_and_checks": ["Each is a shorted, periodic stack at 0 K, relaxed in r²SCAN+rVV10 in VASP from one domain, with interfaces that the learned potential PET-MAD proposed. The other methods are single points on that structure. The electrodes are strained onto the film, by amounts and in cells that can differ between members. An alloy is one ordered arrangement. A stack with an electrode of pure Fe, Co or Ni has collinear spin, and any other has no spin, even if it's magnetic. A barrier is the distance from the Fermi level to the film's band edge, extrapolated to its outermost cations along the straight line of the electrostatic potential at its middle's atoms, whose slope is the field. In a polar (001) fluorite that line is fitted with a tail from each face, which falls to 31% a plane, so its field is the one that the middle would have without the faces' distortions. The four built-in voltages that we checked against measurements were a mean of 1.3 V (about 190%) off, and two had the wrong sign. Faces of nearly the same energy can have very different barriers, and the search can miss a lower one. Between HfO₂, Hf₀.₅Zr₀.₅O₂ and ZrO₂ on one electrode, beyond the usual shift between those films, 30% of the barriers differed by over 0.25 eV (14% of their mean), and the worst by 2.5 eV, which can reverse the change on switching. So such a difference may come from the face that was found, and not from the film or electrode."], "members": [{"member": "Al(111)", "note": "Its cell has 28 Å², with an electrode strained by up to 1%. It has doubts on a distorted electrode and the k-mesh."}, {"member": "Mo(110)", "note": "Its cell has 83 Å², with an electrode strained by up to 4%. ", "r²SCAN+rVV10": 0.03, "PBEsol": 0.03, "LDA": 0.02, "RPBE": 0.03, "TASK": 0.04}, {"member": "Pt(111)", "note": "Its cell has 28 Å², with an electrode strained by up to 2%. The film is reconstructed at the face that the polarisation points towards, which can move a barrier by several tenths of an eV. ", "r²SCAN+rVV10": -0.49, "PBEsol": -0.43, "LDA": -0.43, "RPBE": -0.44, "TASK": -0.54}, {"member": "Ti-ended TiN(111)", "note": "Its cell has 28 Å², with an electrode strained by up to 6%. The film is reconstructed at the face that the polarisation points away from, which can move a barrier by several tenths of an eV. It has doubts on carriers that may spill into the film in r²SCAN+rVV10. "}]}, {"quantity": "the energy polarised upwards less downwards, in J/m²", "methods_and_checks": ["Each is a shorted, periodic stack at 0 K, relaxed in r²SCAN+rVV10 in VASP from one domain, with interfaces that the learned potential PET-MAD proposed. The other methods are single points on that structure. The electrodes are strained onto the film, by amounts and in cells that can differ between members. An alloy is one ordered arrangement. A stack with an electrode of pure Fe, Co or Ni has collinear spin, and any other has no spin, even if it's magnetic. These energies have no measured values to be checked against. Faces of nearly the same energy can have very different barriers, and the search can miss a lower one. Between HfO₂, Hf₀.₅Zr₀.₅O₂ and ZrO₂ on one electrode, beyond the usual shift between those films, 30% of the barriers differed by over 0.25 eV (14% of their mean), and the worst by 2.5 eV, which can reverse the change on switching. So such a difference may come from the face that was found, and not from the film or electrode."]}, {"quantity": "the energy of the change, with the film polarised upwards, in eV for each atom or OH added, removed or replaced, against the gases' molecules", "methods_and_checks": ["Each is a shorted, periodic stack at 0 K, relaxed in r²SCAN+rVV10 in VASP from one domain, with interfaces that the learned potential PET-MAD proposed. The other methods are single points on that structure. The electrodes are strained onto the film, by amounts and in cells that can differ between members. An alloy is one ordered arrangement. A stack with an electrode of pure Fe, Co or Ni has collinear spin, and any other has no spin, even if it's magnetic. These energies have no measured values to be checked against. Faces of nearly the same energy can have very different barriers, and the search can miss a lower one. Between HfO₂, Hf₀.₅Zr₀.₅O₂ and ZrO₂ on one electrode, beyond the usual shift between those films, 30% of the barriers differed by over 0.25 eV (14% of their mean), and the worst by 2.5 eV, which can reverse the change on switching. So such a difference may come from the face that was found, and not from the film or electrode."], "members": [{"member": "Al(111)", "note": "Its cell has 28 Å², with an electrode strained by up to 1%. It has doubts on a distorted electrode and the k-mesh.", "r²SCAN+rVV10": -4.45, "PBEsol": -3.91, "LDA": -4.34, "RPBE": -3.56}, {"member": "Mo(110)", "note": "Its cell has 83 Å², with an electrode strained by up to 4%. ", "r²SCAN+rVV10": -4.02, "PBEsol": -3.52, "LDA": -3.91, "RPBE": -3.21}, {"member": "Pt(111)", "note": "Its cell has 28 Å², with an electrode strained by up to 2%. The film is reconstructed at the face that the polarisation points towards, which can move a barrier by several tenths of an eV. ", "r²SCAN+rVV10": -2.75, "PBEsol": -2.63, "LDA": -3.08, "RPBE": -1.85}, {"member": "Ti-ended TiN(111)", "note": "Its cell has 28 Å², with an electrode strained by up to 6%. The film is reconstructed at the face that the polarisation points away from, which can move a barrier by several tenths of an eV. It has doubts on carriers that may spill into the film in r²SCAN+rVV10. ", "r²SCAN+rVV10": -4.58, "PBEsol": -4.11, "LDA": -4.59, "RPBE": -3.68}], "agreement": {"margin": 0.05, "all methods": {"on_each_member's_sign": {"agree": 4, "disagree": 0}, "on_each_pair's_order": {"agree": 6, "disagree": 0}}, "PBEsol against r²SCAN+rVV10": {"on_each_member's_sign": {"agree": 4, "disagree": 0}, "on_each_pair's_order": {"agree": 6, "disagree": 0}, "mean_difference": 0.407, "mean_absolute_difference_as_percent_of_the_mean_size": 10.3, "mean_absolute_difference_in_changes_between_members_as_percent_of_their_mean_size": 21.8}, "LDA against r²SCAN+rVV10": {"on_each_member's_sign": {"agree": 4, "disagree": 0}, "on_each_pair's_order": {"agree": 6, "disagree": 0}, "mean_difference": -0.03, "mean_absolute_difference_as_percent_of_the_mean_size": 3.5, "mean_absolute_difference_in_changes_between_members_as_percent_of_their_mean_size": 24.3}, "RPBE against r²SCAN+rVV10": {"on_each_member's_sign": {"agree": 4, "disagree": 0}, "on_each_pair's_order": {"agree": 6, "disagree": 0}, "mean_difference": 0.875, "mean_absolute_difference_as_percent_of_the_mean_size": 22.2, "mean_absolute_difference_in_changes_between_members_as_percent_of_their_mean_size": 4.7}}}, {"quantity": "the energy of the change, with the film polarised downwards, in eV for each atom or OH added, removed or replaced, against the gases' molecules", "methods_and_checks": ["Each is a shorted, periodic stack at 0 K, relaxed in r²SCAN+rVV10 in VASP from one domain, with interfaces that the learned potential PET-MAD proposed. The other methods are single points on that structure. The electrodes are strained onto the film, by amounts and in cells that can differ between members. An alloy is one ordered arrangement. A stack with an electrode of pure Fe, Co or Ni has collinear spin, and any other has no spin, even if it's magnetic. These energies have no measured values to be checked against. Faces of nearly the same energy can have very different barriers, and the search can miss a lower one. Between HfO₂, Hf₀.₅Zr₀.₅O₂ and ZrO₂ on one electrode, beyond the usual shift between those films, 30% of the barriers differed by over 0.25 eV (14% of their mean), and the worst by 2.5 eV, which can reverse the change on switching. So such a difference may come from the face that was found, and not from the film or electrode."], "members": [{"member": "Al(111)", "note": "Its cell has 28 Å², with an electrode strained by up to 1%. It has doubts on a distorted electrode and the k-mesh.", "r²SCAN+rVV10": -4.15, "PBEsol": -3.5, "LDA": -3.93, "RPBE": -3.45}, {"member": "Mo(110)", "note": "Its cell has 83 Å², with an electrode strained by up to 4%. ", "r²SCAN+rVV10": -3.64, "PBEsol": -3.36, "LDA": -3.83, "RPBE": -2.71}, {"member": "Pt(111)", "note": "Its cell has 28 Å², with an electrode strained by up to 2%. The film is reconstructed at the face that the polarisation points towards, which can move a barrier by several tenths of an eV. ", "r²SCAN+rVV10": -2.45, "PBEsol": -2.21, "LDA": -2.52, "RPBE": -2.0}, {"member": "Ti-ended TiN(111)", "note": "Its cell has 28 Å², with an electrode strained by up to 6%. The film is reconstructed at the face that the polarisation points away from, which can move a barrier by several tenths of an eV. It has doubts on carriers that may spill into the film in r²SCAN+rVV10. ", "r²SCAN+rVV10": -3.75, "PBEsol": -3.31, "LDA": -3.8, "RPBE": -2.58}], "agreement": {"margin": 0.05, "all methods": {"on_each_member's_sign": {"agree": 4, "disagree": 0}, "on_each_pair's_order": {"agree": 5}}, "PBEsol against r²SCAN+rVV10": {"on_each_member's_sign": {"agree": 4, "disagree": 0}, "on_each_pair's_order": {"agree": 5, "disagree": 0}, "mean_difference": 0.403, "mean_absolute_difference_as_percent_of_the_mean_size": 11.5, "mean_absolute_difference_in_changes_between_members_as_percent_of_their_mean_size": 26.7}, "LDA against r²SCAN+rVV10": {"on_each_member's_sign": {"agree": 4, "disagree": 0}, "on_each_pair's_order": {"agree": 5, "disagree": 0}, "mean_difference": -0.0225, "mean_absolute_difference_as_percent_of_the_mean_size": 3.8, "mean_absolute_difference_in_changes_between_members_as_percent_of_their_mean_size": 24.0}, "RPBE against r²SCAN+rVV10": {"on_each_member's_sign": {"agree": 4, "disagree": 0}, "on_each_pair's_order": {"agree": 5}, "mean_difference": 0.813, "mean_absolute_difference_as_percent_of_the_mean_size": 23.2, "mean_absolute_difference_in_changes_between_members_as_percent_of_their_mean_size": 45.9}}}]}